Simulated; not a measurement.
{"formula": "Zr4GaPN2", "space_group": "P-6m2", "property": "relaxed structure and formation energy", "method": {"name": "r²SCAN", "program": "dft", "known_error": "On compounds other than oxides and halides in our tests, it missed measured formation enthalpies by 0.06 eV per atom and volumes by 1.6% on average. Its competing phases and elements may have used any of our builds. Put on one zero, their energies agreed within 0.13 meV per atom in nine of ten, but about one magnetic run in fifty ended in another state."}, "notes": ["A learned potential took the relaxation's first steps, and DFT finished it. No distortion of lower symmetry was looked for, except any that an order of spins or orbitals brings, so the crystal may be unstable against one.", "The hull is built from a list of measured and predicted phases of these elements, in the same method. Most of those were relaxed by a learned potential and then loosely by DFT, which in a few left the potential's cell as it was.", "In our tests the cohesive energies of 22 transition metals missed by 0.4 eV per atom on average, and a compound carries its elements' errors in proportion.", "The states at the Fermi level are averaged over about 0.1 eV.", "A label such as Zr1 counts that element's sites, in the structure's order.", "Our list of phases has no other structure of this formula, so none was compared."], "structure": {"cell": {"a": 3.345, "c": 12.959}, "sites": [["Zr", "2g", 0, 0, 0.3623], ["Zr", "2h", "1/3", "2/3", 0.1703], ["Ga", "1a", 0, 0, 0], ["P", "1d", "1/3", "2/3", 0.5], ["N", "2i", "2/3", "1/3", 0.2634]], "relaxed_in": "r²SCAN", "before_relaxation": {"source": "a calculated one from the Open Quantum Materials Database", "space_group": "P-6m2", "cell": {"a": 3.344, "c": 13.031}, "sites": [["Zr", "2g", 0, 0, 0.3619], ["Zr", "2h", "1/3", "2/3", 0.1695], ["Ga", "1a", 0, 0, 0], ["P", "1d", "1/3", "2/3", 0.5], ["N", "2i", "2/3", "1/3", 0.262]]}}, "values": {"formation_energy_eV_per_atom": -1.448, "energy_above_hull_meV_per_atom": 99, "cohesive_energy_eV_per_atom": 6.27, "band_gap_eV": 0.0, "states_at_fermi_level_per_eV_per_atom": 0.3, "unenhanced_sommerfeld_coefficient_mJ_per_K2_per_mol_of_atoms": 0.71, "density_g_per_cm3": 6.53, "volume_Å3_per_atom": 15.69, "magnetic_order": "none", "dimensions_of_bonding": 3, "is_polar": false, "nearest_neighbours_Å": {"Zr–N": 2.28, "Zr–P": 2.63, "Zr–Ga": 2.93}, "neighbours": {"Zr1": "3 N at 2.32 Å, 3 P at 2.63 Å and 10 Zr (3 at 3.15, 6 at 3.34 and 1 at 3.57 Å) [ZrN₃P₃ octahedron, angles 79 to 94°]", "Zr2": "3 N at 2.28 Å, 3 Ga at 2.93 Å and 9 Zr (3 at 3.15 and 6 at 3.34 Å)", "Ga": "6 Zr at 2.93 Å", "P": "6 Zr at 2.63 Å", "N": "6 Zr (3 at 2.28 and 3 at 2.32 Å)"}, "shortest_distances_of_other_pairs_Å": {"Ga–Ga": 3.34}, "lowest_mixture_of_other_formulas": [{"formula": "ZrN", "space_group": "P6_3/mmc", "share_of_atoms": 0.5, "formation_energy_eV_per_atom": -1.953, "structure_is_from": "our own calculations"}, {"formula": "Zr2GaP", "space_group": "Cmcm", "share_of_atoms": 0.5, "formation_energy_eV_per_atom": -1.142, "structure_is_by_analogy": true}], "energy_above_that_mixture_meV_per_atom": 99}, "notes_on_the_results": {"notes": ["Through its 3 P and 3 N, Zr1 shares a face with 1 Zr, edges with 9 Zr, and corners with 9 Zr (Zr–N/P–Zr 137 to 178°). Through its 3 N, Zr2 shares edges with 3 Zr, and corners with 9 Zr (Zr–N–Zr 95 to 178°). That count leaves out Ga.", "The formation energy is relative to ω-Zr (lower in r²SCAN than its usual form), α-Ga, black P (measured enthalpies usually start from red P or else from white P, which lies higher) and N₂ molecules.", "The ZrN in the mixture lies 16 meV per atom below a measured form, which is in space group Fm-3m (COD 1538058).", "No lower state came from starting with parallel spins.", "Its electrons could fill whole bands, but these overlap the next by at least 0.77 eV."]}, "run_times": {"relaxation_and_ground_state": ["The learned potential PET-MAD, first guess at the structure, which DFT may not use (8 atoms): 13 s on 4 vCPUs (AMD EPYC).", "r²SCAN single point, 5 runs (8 atoms): from 7 s (363 k-points, light settings) to 38 s (900 k-points) on 4 vCPUs (Intel Xeon), summing to 98 s.", "r²SCAN relaxation (8 atoms, 363 k-points, 5 steps): 14 s on 4 vCPUs (Intel Xeon).", "r²SCAN single point with band energies (8 atoms, 432 k-points, bands at 150 k-points): 38 s on 4 vCPUs (Intel Xeon).", "Together these used 11 vCPU-minutes."]}}